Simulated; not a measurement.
{"formula": "YPdSn", "space_group": "P-62m", "property": "optical response and colour of a metal", "method": {"name": "r²SCAN", "program": "dft", "known_error": "In our tests on 21 metals, its reflectance near 633 nm missed the measured one by 4 percentage points in the median, but by 19 to 28 in copper, TiN and AuAl₂, and in an earlier test by 38 in VN."}, "notes": ["The spectrum is that of independent particles, without local fields or spin–orbit coupling. The free electrons' damping isn't calculated, but taken as 0.1 eV. The transitions between bands are smeared by 0.1 eV, and their lifetimes, which would smooth peaks and dips, are left out.", "A reflectance is a flat surface's at normal incidence, and the colour is that of its mirror reflection in daylight. They and ε are means over polarisations. The film is free-standing and has that mean ε, and the sunlight is AM1.5G. The sphere is far smaller than the wavelength, and a value for a range is a mean over photon energy. The dip is the lowest clear local minimum from 390 to 750 nm, and its place is only rough.", "The lowest plasmon is taken as the first energy at which ε₁ rises through zero with an ε₂ under 2, or under 5 if that zero is sharp. The strongest peak of energy loss can lie far higher. Over 8 eV ε₁ often grazes zero, so the plasmon can be many eV wide, and another zero could have counted. Its energy hasn't been tested against measurement.", "The remaining notes are on the crystal's structure and ground state.", "A crystal with this formula and space group has been made, but this one began from another, predicted structure, and needn't have the same arrangement of atoms."], "caution": "The crystal's structure or ground state is in some doubt; see the notes after the results.", "structure": {"cell": {"a": 7.205, "c": 4.404}, "sites": [["Y", "3f", 0.4299, 0, 0], ["Pd", "3g", 0.7588, 0, 0.5], ["Sn", "1a", 0, 0, 0], ["Sn", "2d", "1/3", "2/3", 0.5]], "relaxed_in": "r²SCAN", "starting_structure": "a calculated one from the Open Quantum Materials Database"}, "values": {"unscreened_plasma_energy_of_free_electrons_eV": 3.47, "least_unscreened_plasma_energy_over_polarisations_eV": 2.85, "polarisation_of_plasmon_and_onset": "along c", "lowest_plasmon_eV": 13.9, "interband_onset_eV": null, "reflectance_percent": {"450 nm": 44, "550 nm": 42, "633 nm": 43, "650 nm": 43}, "permittivity_at_633_nm": {"ε1": 4.1, "ε2": 13}, "dip_in_reflectance": {"wavelength_nm": 520, "reflectance_percent": 41}, "interband_ε2": {"0.5 eV": 37, "0.75 eV": 26, "1 eV": 20, "1.25 eV": 14, "1.5 eV": 13, "2 eV": 13, "3 eV": 14, "5 eV": 7.9}, "colour_CIELAB": {"L*": 71, "a*": 2, "b*": -2, "C*": 3}, "sunlight_absorbed_by_an_opaque_piece_percent": 51, "daylight_through_a_10_nm_film_percent": 34, "width_of_hyperbolic_range_eV": 0.0, "absorption_of_a_small_sphere_in_water_um2_per_um3": {"400 to 700 nm": 15, "700 to 1350 nm": 8.4}, "mean_interband_ε2_from_800_to_2500_nm": 21}, "ground_state": {"method": "r²SCAN", "program": "dft", "energy_above_hull_meV_per_atom": 99, "magnetic_order": "none"}, "notes_on_the_results": {"notes": ["The free electrons' plasma energy is 3.47 eV (2.8 across c and 4.5 along c). The plasmon is given for light polarised along c, where the crystal conducts best. That polarisation's ε₁ first rises through zero at 1.77 eV, but with an ε₂ of 12 that is too damped to count as a plasmon. The lowest zero that is sharp, or has little loss, is the plasmon at 13.90 eV.", "Up to 8 eV, the mean ε₂ of the transitions between bands has a local peak of 15 at 2.8 eV. For light polarised along c, the ε₂ of the transitions between bands is already over 1 at 0.3 eV, the lowest energy that is looked at, so no onset is given. A clear window, in which it stays under 1 just above the plasmon, is looked for only where the plasmon lies under 5 eV.", "At 633 nm, depending on the polarisation, it reflects 42% across c and 45% along c, a contrast of 4 points by the unrounded values.", "The absorption of a small sphere of it in water has no strong, clear peak between 0.5 and 5 eV, but rises to 62 μm² per μm³ by 5 eV. The sphere's plasmon needs ε₁ near −3.5 and a small ε₂.", "From 2.92 eV to 3.46 eV, ε₁ is negative for one polarisation and positive for another, and that is the widest of several such stretches. But to count as hyperbolic it has to be larger in size than ε₂ in both, and no such range is 0.05 eV wide. Within that stretch it comes nearest at 3.16 eV, where ε is −2.5 + 12i across c and 3.6 + 9.8i along c.", "The remaining notes are on the crystal's structure and ground state.", "The crystal lies 99 meV per atom above another structure of this formula, one from the Materials Project in space group Pnma."]}, "run_times": {"this_property": ["r²SCAN single point with independent-particle optics (9 atoms, 360 k-points, 153 bands, k·p interpolation between the k-points): 2.5 min on 4 vCPUs (Intel Xeon)."]}}